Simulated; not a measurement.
{"fragment": "N2H4", "formula": "H4N2", "covered_by": "PF3*, 3 in the cell, or 2.9 a nm²", "face": "Ru(0001)", "about": "Part of a network of reactions for the thermal atomic layer deposition of Ru on itself. The slab was cut from the crystal at rev-vdW-DF2's lattice (a = 2.711, c = 4.276 Å), and is 6.4 Å thick, with its lowest 50% of atoms held. In rev-vdW-DF2's tests of this slab with Cl, CO and an adatom, a finer k-mesh than the energies' moved an energy of adsorption by up to 0.01 eV (0.5%), a wider cell (where the site was the same) by 0.01 eV (0.6%), and more held layers by 0.07 eV (3.3%), where the percentages are of those energies' mean size.", "method": "Plane-wave PAW DFT in our DFT code. rev-vdW-DF2 made the structures and vibrations, from starts that learned potentials proposed, and r²SCAN+rVV10, optB88-vdW and RPBE are single points on those structures. optB88-vdW is close kin to rev-vdW-DF2, so their agreement shows little. RPBE has no dispersion, so it binds large fragments too weakly, to the slab and to each other. A star marks what is adsorbed. Energies are electronic, with no zero-point energy unless they say so. PET-MAD ran with D3 dispersion. The slab is Ru64, with its lowest 32 atoms held, in a cell of 1.02 nm² by 22.5 Å, with a dipole correction. Its k-mesh is 2×2 shifted for structures and 3×3 shifted for energies, which are extrapolated from a Gaussian smearing of 0.2 eV. Each energy had a search for lower electronic states. rev-vdW-DF2's also tested for a magnet, and the other methods have spin only where it found one. In a bond or a structure the slab's atoms are marked (s) and the layer's (l), and z is from the slab's highest atom under the layer alone. Atoms count as bonded within 1.22 times the sum of their covalent radii plus 0.1 Å, and hollows of different stacking aren't told apart. Wavenumbers are with the slab held still, so by the reduced mass the stretch of a bond to one of its atoms is too low, by up to about half where that atom is much the lighter. The layer is held still too, so the stretch of a heavy atom's bond to one of its light atoms can be several times too low. The layer's copies are spectators, and whatever the equation names is added to them. Every structure has that same count, which stay whole on the slab but are arranged anew, and its energy is taken against the layer alone, as its own search arranged it, which needn't be the lowest way. What is added can squeeze the spectators into the rest of a small cell, which can cost more than on a wide face at this coverage. Only a metal atom that is added, bare or in a complex, may bond to spectators, and not if one of its ligands is their like. Any other bond to one counts as another species, and so as another step. Whether such a layer would form, or last at a process's temperature, isn't tested here.", "the_layer_alone_in_rev-vdW-DF2": {"copies_by_their_bonds": {"P to 1 Ru": 3}}, "known_errors": ["Against 9 binding energies of H, O and small molecules on Ru, Rh and Ir, derived from measurements, the mean absolute error was 0.33 eV (29% of the mean size) in rev-vdW-DF2, 0.49 (43%) in r²SCAN+rVV10, 0.33 (29%) in optB88-vdW and 0.29 (25%) in RPBE. In rev-vdW-DF2, all of them were too strong. RPBE's error is mostly that of NH₃ and two alkanes, which it binds too weakly or not at all. In rev-vdW-DF2, 7 differences between them of over 0.2 eV (0.61 on average) were 25% off, and 100% had the right sign. So rev-vdW-DF2 missed our pass mark (0.2 eV and 25%, with differences under 50% off and 85% right in sign). Trends between faces are barely tested. No measured case had a halogen, a precursor or a large ligand, or was on Mo or a compound.", "That check is of clean faces. Among spectators only two values were checked, water's binding among O on Ru and CO's barrier to burning among O on Rh (with 0.44 of a layer, against the measured 0.5), and the mean absolute error was 0.18 eV (20% of the mean size) in rev-vdW-DF2, 0.33 (37%) in r²SCAN+rVV10, 0.18 (21%) in optB88-vdW and 0.27 (30%) in RPBE. These are too few for a pass.", "A lower arrangement may exist. A fragment that is no step's reactant has seldom had such a start.", "Of 161 random states and tops on covered faces, a search twice as long from another seed found one lower by over 0.1 eV for 29 (18%), by 1.12 eV at most, and only a higher one for 25. It found one for 1 of the 2 that had none.", "In 14 random cases with no spin in the narrower cells, VASP's r²SCAN+rVV10 gave the saddles' heights over their two ends within 0.008 eV of this program's on average (1.0% of their mean size), and 0.04 eV at worst."], "search": "The learned potential PET-MAD relaxed 72 starts, and then 32 changes to the lowest. Some were set aside, as a spectator broke up (1 start). Another learned potential relaxed the lowest again. DFT relaxed 5 of the proposed structures.", "reaction": "N2H4(g) → N2H4*", "its_energy_eV": {"covered": {"rev-vdW-DF2": -2.03, "r²SCAN+rVV10": -2.18, "optB88-vdW": -2.02, "RPBE": -0.99, "range": "1.19 eV, 66% of their mean size (0.16 eV without RPBE)", "signs": "agree"}, "clean": {"rev-vdW-DF2": -1.74, "r²SCAN+rVV10": -1.91, "optB88-vdW": -1.68, "RPBE": -0.78}}, "rise_from_the_clean_face_eV": {"rev-vdW-DF2": -0.3, "r²SCAN+rVV10": -0.26, "optB88-vdW": -0.34, "RPBE": -0.21, "range": "0.13 eV, 47% of their mean size (0.08 eV without RPBE)", "signs": "agree"}, "in_rev-vdW-DF2": {"bonded": "N to 1 Ru (×2)", "bonded_on_the_clean_face": "N to 1 Ru (×2)", "bonds_to_the_slab_Å": {"N1–Ru(s)": [2.19], "N4–Ru(s)": [2.22]}, "own_bonds_Å": {"N1–H2": 1.03, "N1–H3": 1.03, "N1–N4": 1.48, "N4–H5": 1.03, "N4–H6": 1.03}, "bader_charge_e": 0.28, "bader_charges_e": {"N1": -0.69, "H2": 0.42, "H3": 0.42, "N4": -0.69, "H5": 0.41, "H6": 0.41}, "work_function_eV": {"the_layer_alone": 5.68, "with_it": 4.81}, "wavenumbers_cm-1": "99 139 188 322 419 477 543 871 1104 1122 1125 1354 1545 1566 3289 3305 3373 3388", "to_the_nearest_spectators_Å": ["H3–F(l) 2.28", "H2–F(l) 2.36", "N4–P(l) 3.42"], "structure_Å": "N1 0.00 0.00 2.05; H2 0.88 0.09 2.57; H3 -0.59 -0.71 2.51; N4 -0.71 1.29 2.07; H5 -1.58 1.19 2.60; H6 -0.12 1.99 2.55; Ru(s) 0.30 -0.46 -0.07; Ru(s) -1.05 1.82 -0.06; F(l) -2.58 -1.74 2.92; F(l) 2.80 1.42 2.91; P(l) -2.44 4.24 2.18"}, "run_times": ["a search for a fragment's layers with the learned potential PET-MAD (96 atoms): 1,696 s on 16 vCPUs (AMD EPYC).", "anneals by molecular dynamics, and relaxations with a learned potential, and not DFT (76 atoms): 89 s on one shared H100.", "relaxations with a learned potential, and not DFT, 2 runs (76 to 82 atoms): 2 s each on one shared H100.", "rev-vdW-DF2 relaxation of a slab in our DFT code, 9 runs (76 to 82 atoms): 71 to 662 s each on 16 vCPUs (AMD EPYC, Intel Xeon).", "rev-vdW-DF2 single point on a slab in our DFT code, with a search for lower electronic states, 3 runs (76 to 82 atoms): 54 to 375 s each on 16 vCPUs (AMD EPYC, Intel Xeon).", "a search for a fragment's poses with the learned potential PET-MAD (70 atoms): 143 s on 16 vCPUs (AMD EPYC).", "a search for a fragment's poses among spectators with the learned potential PET-MAD (82 atoms): 398 s on 16 vCPUs (Intel Xeon).", "r²SCAN+rVV10 single point on a slab in our DFT code, with a search for lower electronic states, 2 runs (76 to 82 atoms): 126 to 127 s each on 16 vCPUs (AMD EPYC).", "optB88-vdW single point on a slab in our DFT code, with a search for lower electronic states, 2 runs (76 to 82 atoms): 39 to 47 s each on 16 vCPUs (AMD EPYC).", "RPBE single point on a slab in our DFT code, with a search for lower electronic states, 2 runs (76 to 82 atoms): 32 to 35 s each on 16 vCPUs (AMD EPYC).", "rev-vdW-DF2 force constants of an adsorbate by finite differences in our DFT code (82 atoms): 699 s on 16 vCPUs (Intel Xeon)."]}